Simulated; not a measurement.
{"formula": "CaAgSb", "space_group": "Pnma", "property": "point defect", "of": {"defect": "La on Ca's site"}, "method": {"name": "DD-RSH-CAM supercell at one k-point, with the atoms held where r²SCAN left them after a search in PBEsol, and corrected for its size", "program": "VASP 6.6.1, with our DFT code for the band gap and the permittivities, and pydefect 0.10.1 for the correction", "known_error": "Seventeen donors' levels were 0.19 eV from measured ones on average, but the six deeper than 0.1 eV were 0.4 off and the worst 1.7."}, "notes": ["Charges from +1 to −1 were calculated, in a supercell of 48 atoms whose images lie 11.5 Å apart. There, at one mean-value k-point, away from Γ, VASP relaxed eight defect structures with PBEsol, and then, with r²SCAN, the best at each charge that the defect held. A relaxation stops, often at its first step in the second functional, once it is predicted to gain under 4 meV more in the first or 8 meV in the second, and that gain is counted. One that runs out of steps may have up to 50 meV left. The size correction (after Kumagai and Oba) uses a static permittivity of 19 to 21 by axis.", "Where La has a partly filled d or f shell, its levels are less sure, since its structures and spins are r²SCAN's, and a hybrid too can misplace such a shell.", "A DX centre isn't ruled out, since the search has missed that deep state of charge −1 in other such donors. Only the nearest neighbours are listed, so longer bonds may be left out.", "A shallow level's depth isn't the hybrid's own, since the model takes its mass and permittivity from the study in r²SCAN.", "The remaining notes are on the crystal's structure and ground state.", "A real form can lie above another if it is made at high pressure or temperature. DFT can also misrank two forms, as r²SCAN puts rutile above anatase, and hcp Co above bcc."], "caution": "The crystal's structure or ground state is in some doubt; see the notes after the results.", "values": {"host_band_gap_eV": 0.42, "stable_charges": [1, 0], "further_charges_may_be_stable": true, "transition_levels": [{"charges": "+1/0", "above_valence_band_eV": 0.4, "below_conduction_band_eV": 0.02, "kind": "shallow donor"}]}, "structure": {"cell": {"a": 7.713, "b": 4.586, "c": 8.47}, "sites": [["Ca", "4c", 0.0223, 0.25, 0.1932], ["Ag", "4c", 0.1382, 0.25, 0.5634], ["Sb", "4c", 0.2566, 0.25, 0.8847]], "relaxed_in": "r²SCAN", "starting_structure": "a measured one from the Crystallography Open Database"}, "ground_state": {"method": "r²SCAN", "program": "our DFT code", "energy_above_hull_meV_per_atom": 7, "magnetic_order": "none"}, "notes_on_the_results": {"notes": ["VASP then ran DD-RSH-CAM on three of the defect's structures and on the perfect cell, with the atoms held. Those are the states that were stable in r²SCAN or might become so, and the hybrid hasn't tested any other charge. The valence-band top is the perfect cell's highest level, moved by r²SCAN's step from its k-point to the true top, and the gap of 0.4 eV is DD-RSH-CAM's by our DFT code. These values leave out spin–orbit coupling, which narrows the ground state's gap by 0.07 eV. DD-RSH-CAM's share of exact exchange falls from 100% at short range to 7% at long range, which is the inverse of the crystal's electronic permittivity, and is half way between at 0.4 Å.", "As the Fermi level rises through the gap, the defect's charge goes from +1 to 0. (+1/0) is shallow: no deeper state of its electron was found, and a hydrogen-like model with a calculated band mass of 0.55 free-electron masses binds it by roughly 0.018 eV. No negative state was found to be stable in the gap.", "Counting from the valence-band top, the study from r²SCAN's energies, in HSE06's gap of 0.4 eV, has (+1/0) shallow, about 0.018 eV from the conduction-band bottom by a hydrogen-like model.", "At a charge of +1, it has 5 Sb at 3.22 to 3.30 Å and 6 Ag at 3.34 to 3.67 Å, where Ca had 5 Sb at 3.18 to 3.29 Å and 6 Ag at 3.26 to 3.67 Å.", "The remaining notes are on the crystal's structure and ground state.", "The crystal lies 7 meV per atom above another structure of this formula, one built by analogy with a form of CaAgAs, in space group P-62m.", "In r²SCAN, a gap as narrow as this crystal's is often half the real one, or less."]}, "run_times": {"this_property": ["Our DFT code, r²SCAN DFPT permittivity and Born charges with their ground state (12 atoms, 144 k-points, further k-points of its own for the field's response): 3.4 min on 16 vCPUs (AMD EPYC).", "Our DFT code, RPA@r²SCAN dielectric matrix at one q-point with its ground state (12 atoms, 2 k-points, 1,250 empty bands, 150 eV screening cutoff): 38 s on 16 vCPUs (AMD EPYC).", "Our DFT code, DD-RSH-CAM single point (12 atoms, 54 k-points): 98 s on 16 vCPUs (AMD EPYC).", "Our DFT code, DD-RSH-CAM's screened stand-in single point with band energies, 4 runs (12 atoms, 54 k-points): from 2.4 min (bands at 4 k-points) to 4.2 min (bands at 8 k-points) on 16 vCPUs (AMD EPYC), summing to 13 min.", "Our DFT code, r²SCAN single point (12 atoms, 45 k-points): 9 s on 4 vCPUs (AMD EPYC).", "Our DFT code, HSE06 single point with band energies, 4 runs (12 atoms, 54 k-points): from 2.4 min (bands at 4 k-points) to 4.7 min (bands at 13 k-points) on 16 vCPUs (AMD EPYC), summing to 13 min.", "Our DFT code, r²SCAN single point with band energies (12 atoms, 72 k-points, bands at 4 k-points): 13 s on 4 vCPUs (AMD EPYC).", "Our DFT code, r²SCAN DFPT Γ-point phonons, permittivity and Born charges with their ground state (12 atoms, 144 k-points, further k-points of its own for the field's response): 4.0 min on 16 vCPUs (AMD EPYC).", "pydefect, finite-size charge corrections, 8 runs: 2 to 3 s each on 4 vCPUs, summing to 23 s.", "Its runs, timed or not, include those on the perfect crystal, and the semilocal search for the defect's structures."]}}